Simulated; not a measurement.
{"formula": "Ti6AlBi", "space_group": "Amm2", "property": "orbital make-up of the electronic states", "method": {"name": "r²SCAN, with Löwdin's projections of the states", "program": "our DFT code", "known_error": "In our tests on 61 crystals, our DFT code and VASP agreed within 0.05 eV on a centre and 1 point on a share nine times in ten, but another choice of orbitals often changes a share by 10 to 60% of itself, and typically moves a centre by 0.1 eV, or by 0.3 for an early metal's d and 0.7 for a metal's p."}, "notes": ["Our DFT code projects the states on free atoms' orbitals, made orthogonal by Löwdin's method, and our own script averages over energy, so counts and shares are approximate.", "A shell's centre is the mean energy of the middle 80% of its filled states, over all its element's atoms, and its marks are the means around their 10% and 90% points. Its count includes its share of the bonds, so a formally empty shell has one too.", "Energies are from the Fermi level, and states are counted down to −17 eV. A shell may have gaps between its marks, so its centre is a mean and needn't be a level. Weight in a distant band can pull a mark far out, and the centre too.", "Densities of states are of both spins, and are converged to about 5%, except beside narrow peaks and in dips. Those at the Fermi level are averaged over about 0.1 eV, so beside a steep edge they take in its tail.", "The rest of the states lies in shells that aren't named, such as most elements' outer s, or in no orbital, as between the atoms. Most metals' empty p shells aren't projected on, so their neighbours' counts and shares take in part of that weight.", "These states are calculated without spin–orbit coupling, which would split Bi 6p.", "The remaining notes are on the crystal's structure and ground state.", "r²SCAN can give a metal moments that are too large, or that the real one lacks, and can choose the wrong order."], "values": {"filled_shells": {"Ti 3d": {"electrons_per_atom": 3.0, "centre_eV": -1.15, "lower_mark_eV": -3.3, "upper_mark_eV": -0.2}, "Al 3p": {"electrons_per_atom": 2.8, "centre_eV": -2.17, "lower_mark_eV": -4.5, "upper_mark_eV": -0.7}, "Bi 6s": {"electrons_per_atom": 1.6, "centre_eV": -12.21, "lower_mark_eV": -12.4, "upper_mark_eV": -9.6}, "Bi 6p": {"electrons_per_atom": 3.8, "centre_eV": -3.97, "lower_mark_eV": -5.4, "upper_mark_eV": -1.9}}, "states_at_the_fermi_level_per_eV_per_atom": 0.72, "mean_states_per_eV_per_atom_in_ranges_from_the_fermi_level": {"−1.5 to 0 eV": 1.14, "−0.3 to 0 eV": 1.15, "0 to 0.3 eV": 0.54, "0 to 1.5 eV": 0.97}, "shares_at_the_fermi_level_percent": {"Ti 3d": 88, "Al 3p": 4, "Bi 6p": 2, "the rest": 7}, "states_at_the_fermi_level_per_eV_per_atom_of_its_element": {"Ti 3d": 0.84, "Al 3p": 0.24, "Bi 6s": 0.005, "Bi 6p": 0.093}}, "structure": {"cell": {"a": 4.723, "b": 6.218, "c": 9.686}, "sites": [["Ti", "2a", 0, 0, 0], ["Ti", "2b", 0.5, 0, 0.2595], ["Ti", "4d", 0, 0.2386, 0.719], ["Ti", "4e", 0.5, 0.2227, 0.5352], ["Al", "2a", 0, 0, 0.458], ["Bi", "2b", 0.5, 0, 0.8011]], "relaxed_in": "r²SCAN", "starting_structure": "a calculated one from the Alexandria database"}, "ground_state": {"method": "r²SCAN", "program": "our DFT code", "energy_above_hull_meV_per_atom": 33, "magnetic_order": "antiferromagnetic"}, "notes_on_the_results": {"notes": ["Within 1.5 eV of the Fermi level the density of states, per eV and atom and averaged over about 0.1 eV, is highest (1.72) at −0.55 eV. It stays above half of that from −0.97 to −0.03 eV. Within 1.5 eV of the Fermi level it is lowest (0.49) at +0.15 eV."]}, "run_times": {"this_property": ["Our DFT code, r²SCAN single point with density of states (16 atoms, 192 k-points, 1,078-point k-mesh for the density of states, spin-polarised): 3.1 min on 16 vCPUs (AMD EPYC)."]}}